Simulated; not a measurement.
{"formula": "MgZnNiMnTi4O12", "space_group": "P1", "property": "relaxed structure and formation energy", "method": {"name": "r²SCAN+U (U = 2.4 eV on Ni, 1.7 eV on Mn and 1.4 eV on Ti)", "program": "dft", "known_error": "On oxides and halides with a U in our tests, it missed measured formation enthalpies by 0.03 eV per atom and volumes by 1% on average. Its competing phases and elements may have used any of our builds. Put on one zero, their energies agreed within 0.13 meV per atom in nine of ten, but about one magnetic run in fifty ended in another state."}, "notes": ["A learned potential took the relaxation's first steps, and DFT finished it. No distortion of lower symmetry was looked for, except any that an order of spins or orbitals brings, so the crystal may be unstable against one.", "The hull is built from a list of measured and predicted phases of these elements, in the same method. Most of those were relaxed by a learned potential and then loosely by DFT, which in a few left the potential's cell as it was.", "The energies of the metals with a U, and of O₂, F₂ and Cl₂, each have a shift that is fitted to measured formation enthalpies.", "A label such as Ti1 counts that element's sites, in the structure's order.", "Our list of phases has no other structure of this formula, so none was compared.", "The relaxed crystal is itself among the listed phases, one from the Materials Project.", "Its gap is called direct or indirect in the zone of the magnetic cell, which is twice as large as the crystal's primitive cell and folds its bands.", "In our tests on oxides, the gap in r²SCAN with a U missed measured ones by 0.5 eV on average, and was about as often too wide as too narrow.", "r²SCAN+U can choose the wrong magnetic order, or give one to a crystal that really has none."], "structure": {"cell": {"a": 5.082, "b": 5.494, "c": 8.808, "alpha": 105.41, "beta": 90.03, "gamma": 117.49}, "sites": [["Mg", "1a", -0.0001, -0.0001, 0.0005], ["Zn", "1a", 0.5075, 0.0196, 0.4975], ["Ni", "1a", 0.4415, 0.884, 0.1451], ["Mn", "1a", 0.9271, 0.8582, 0.6388], ["Ti", "1a", 0.1817, 0.3762, 0.3919], ["Ti", "1a", 0.2511, 0.501, 0.7512], ["Ti", "1a", 0.69, 0.3724, 0.8936], ["Ti", "1a", 0.7467, 0.5006, 0.2434], ["O", "1a", 0.0075, 0.675, 0.8016], ["O", "1a", 0.0301, 0.6711, 0.4262], ["O", "1a", 0.4113, 0.2052, 0.7072], ["O", "1a", 0.4272, 0.198, 0.3436], ["O", "1a", 0.4602, 0.1962, 0.0389], ["O", "1a", 0.4611, 0.6721, 0.6007], ["O", "1a", 0.5019, 0.6729, 0.2923], ["O", "1a", 0.5336, 0.6765, 0.9352], ["O", "1a", 0.8995, 0.1936, 0.2063], ["O", "1a", 0.9339, 0.1998, 0.8477], ["O", "1a", 0.9579, 0.2023, 0.5388], ["O", "1a", 0.9773, 0.6753, 0.1003]], "relaxed_in": "r²SCAN+U (U = 2.4 eV on Ni, 1.7 eV on Mn and 1.4 eV on Ti)", "before_relaxation": {"source": "a calculated one from the Materials Project", "space_group": "P1", "cell": {"a": 5.126, "b": 5.563, "c": 8.882, "alpha": 105.32, "beta": 90.03, "gamma": 117.41}, "sites": [["Mg", "1a", 0, 0, 0], ["Zn", "1a", 0.5081, 0.0186, 0.4979], ["Ni", "1a", 0.4421, 0.884, 0.1452], ["Mn", "1a", 0.9294, 0.8619, 0.6392], ["Ti", "1a", 0.1815, 0.3728, 0.3912], ["Ti", "1a", 0.2526, 0.5049, 0.752], ["Ti", "1a", 0.6886, 0.3705, 0.8935], ["Ti", "1a", 0.7496, 0.5029, 0.2438], ["O", "1a", 0.0086, 0.6753, 0.8016], ["O", "1a", 0.0289, 0.6694, 0.4261], ["O", "1a", 0.4114, 0.2052, 0.7088], ["O", "1a", 0.4253, 0.1964, 0.3435], ["O", "1a", 0.4611, 0.1963, 0.0381], ["O", "1a", 0.4606, 0.6708, 0.601], ["O", "1a", 0.5043, 0.6714, 0.2917], ["O", "1a", 0.5331, 0.6777, 0.9347], ["O", "1a", 0.9014, 0.1939, 0.2069], ["O", "1a", 0.9322, 0.2006, 0.8478], ["O", "1a", 0.9606, 0.2023, 0.5385], ["O", "1a", 0.9763, 0.6756, 0.1009]]}}, "values": {"formation_energy_eV_per_atom": -2.807, "energy_above_hull_meV_per_atom": 12, "band_gap_eV": 2.46, "gap_is_direct": true, "least_direct_gap_eV": 2.46, "density_g_per_cm3": 4.68, "volume_Å3_per_atom": 10.41, "magnetic_order": "antiferromagnetic", "kind_of_order_is_decided_in_this_method": true, "net_moment_μB_per_formula_unit": 0.0, "dimensions_of_bonding": 3, "is_polar": true, "nearest_neighbours_Å": {"Ti–O": 1.87, "Zn–O": 2.01, "Mg–O": 2.04, "Ni–O": 2.06, "Mn–O": 2.08}, "neighbours": {"Mg": "6 O at 2.04 to 2.16 Å [MgO₆ octahedron, angles 75 to 103°]", "Zn": "6 O at 2.01 to 2.24 Å [ZnO₆ octahedron, uneven bonds, angles 73 to 105°]", "Ni": "6 O at 2.06 to 2.13 Å [NiO₆ octahedron, angles 78 to 100°]", "Mn": "6 O at 2.08 to 2.26 Å [MnO₆ octahedron, angles 74 to 105°]", "Ti1, Ti2, Ti3 and Ti4": "6 O at 1.87 to 2.13 Å [TiO₆ octahedron, uneven bonds, angles 79 to 104°]", "O1 and O10": "2 Ti at 1.87 to 2.08 Å, 1 Mn at 2.09 to 2.24 Å and 1 Mg at 2.06 to 2.16 Å", "O2, O3 and O6": "2 Ti at 1.87 to 2.08 Å, 1 Mn at 2.08 to 2.26 Å and 1 Zn at 2.04 to 2.24 Å", "O4 and O7": "2 Ti at 1.87 to 2.11 Å, 1 Zn at 2.01 to 2.24 Å and 1 Ni at 2.06 to 2.13 Å", "O5 and O12": "2 Ti at 1.87 to 2.09 Å, 1 Mg at 2.06 to 2.15 Å and 1 Ni at 2.07 to 2.13 Å", "O8 and O9": "2 Ti (1 at 1.87 to 1.88 and 1 at 2.11 Å), 1 Ni at 2.08 to 2.11 Å and 1 Mg at 2.04 to 2.16 Å", "O11": "2 Ti at 1.88 and 2.13 Å, 1 Zn at 2.02 Å and 1 Mn at 2.23 Å"}, "shortest_distances_of_other_pairs_Å": {"Ni–Ti": 2.87, "Mg–Ti": 2.92, "Ti–Ti": 2.95, "Mg–Ni": 2.97, "Zn–Ni": 2.97, "Mn–Ti": 2.99, "Zn–Ti": 2.99, "Zn–Mn": 3.04, "Mg–Mn": 3.05}, "lowest_mixture_of_other_formulas": [{"formula": "MgTi2O5", "space_group": "Cmcm", "share_of_atoms": 0.4, "formation_energy_eV_per_atom": -3.271, "structure_is_from": "the Materials Project"}, {"formula": "ZnNiTiO4", "space_group": "P4_122", "share_of_atoms": 0.35, "formation_energy_eV_per_atom": -2.289, "structure_is_by_analogy": true}, {"formula": "MnTiO3", "space_group": "R-3", "share_of_atoms": 0.25, "formation_energy_eV_per_atom": -2.84, "structure_is_from": "the Materials Project"}], "energy_above_that_mixture_meV_per_atom": 12}, "notes_on_the_results": {"notes": ["Through its 6 O, Mg shares a face with 1 Ti, edges with 2 Ni and 1 Mn, and corners with 9 Ti. Through its 6 O, Zn shares a face with 1 Ti, edges with 1 Ni and 2 Mn, and corners with 9 Ti. Through its 6 O, Ni shares a face with 1 Ti, edges with 2 Mg and 1 Zn, and corners with 9 Ti. Through its 6 O, Mn shares a face with 1 Ti, edges with 1 Mg and 2 Zn, and corners with 9 Ti. Through its 6 O, each Ti shares faces with 0 to 1 Mg, 0 to 1 Zn, 0 to 1 Ni and 0 to 1 Mn, edges with 3 Ti, and corners with 1 to 3 Mg, 1 to 3 Zn, 1 to 3 Ni and 1 to 3 Mn.", "The formation energy is relative to hcp Mg, hcp Zn, Ni's fitted energy, Mn's fitted energy, Ti's fitted energy and O₂'s fitted energy.", "Occupations of the d shells' natural orbitals, out of 1 for each spin, with U = 1.7 eV on Mn and 2.4 eV on Ni and 1.4 eV on Ti: Ni, majority 1.00 × 3, 0.99 × 2 and minority 1.00 × 2, 0.99, 0.14 × 2; Mn, majority 0.99 × 3, 0.97 × 2 and minority 0.10, 0.09, 0.04, 0.03 × 2; Ti1, 0.29 × 2, 0.18, 0.17 × 2 in both spins; Ti2, majority 0.29 × 2, 0.19, 0.18, 0.17 and minority 0.29 × 2, 0.17, 0.16 × 2. Other sites are left out."]}, "run_times": {"relaxation_and_ground_state": ["The learned potential PET-OMat, first guess at the structure, which DFT may not use (20 atoms): 13 s on 4 vCPUs (AMD EPYC).", "r²SCAN+U single point, 23 runs (spin-polarised): from 14 s (20 atoms, 48 k-points) to 2.1 min (40 atoms, 36 k-points, light settings) on 16 vCPUs, summing to 15 min.", "r²SCAN+U relaxation (20 atoms, 48 k-points, spin-polarised, 6 steps): 34 s on 16 vCPUs (AMD EPYC).", "r²SCAN+U single point with band energies, 2 runs (40 atoms, 96 k-points, spin-polarised): 2.0 min (bands at 39 k-points) and 2.2 min (bands at 68 k-points) on 16 vCPUs (AMD EPYC).", "Together these used 5.4 vCPU-hours."]}}